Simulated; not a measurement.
{"formula": "Sr2Ca6IrPt", "space_group": "Fm-3m", "property": "relaxed structure and formation energy", "method": {"name": "r²SCAN", "program": "our DFT code", "known_error": "On alloys and other crystals with few anions or none in our tests, it missed measured formation enthalpies by 0.05 eV per atom and volumes by 1.5% on average. Its competing phases and elements may have used any of our builds. Put on one zero, their energies agreed within 0.13 meV per atom in nine of ten, but about one magnetic run in fifty ended in another state."}, "notes": ["A learned potential took the relaxation's first steps, and DFT finished it. No distortion of lower symmetry was looked for, except any that an order of spins or orbitals brings, so the crystal may be unstable against one.", "The values with spin–orbit coupling rest on a further run, with no atom moved. All the others leave it out. In our tests on six compounds, our DFT code and VASP differed by 0.01 eV per atom on average in the coupling's effect on the formation energy.", "The hull is built from a list of measured and predicted phases of these elements, in the same method. Most of those were relaxed by a learned potential and then loosely by DFT, which in a few left the potential's cell as it was.", "In our tests the cohesive energies of 22 transition metals missed by 0.4 eV per atom on average, and a compound carries its elements' errors in proportion.", "The states at the Fermi level are averaged over about 0.1 eV.", "The formation energy is relative to fcc Sr (ferromagnetic in r²SCAN, unlike the real metal; the moments lower that metal by about 8 meV per Sr atom), fcc Ca, fcc Ir and fcc Pt.", "Our list of phases has no other structure of this formula, so none was compared."], "structure": {"cell": {"a": 11.366}, "sites": [["Sr", "8c", 0.25, 0.25, 0.25], ["Ca", "24e", 0.247, 0, 0], ["Ir", "4a", 0, 0, 0], ["Pt", "4b", 0.5, 0.5, 0.5]], "relaxed_in": "r²SCAN", "before_relaxation": {"source": "a calculated one from the Alexandria database", "space_group": "Fm-3m", "cell": {"a": 11.382}, "sites": [["Sr", "8c", 0.25, 0.25, 0.25], ["Ca", "24e", 0.2471, 0, 0], ["Ir", "4a", 0, 0, 0], ["Pt", "4b", 0.5, 0.5, 0.5]]}}, "values": {"formation_energy_eV_per_atom": -0.342, "energy_above_hull_meV_per_atom": 52, "cohesive_energy_eV_per_atom": 3.23, "band_gap_eV": 0.0, "states_at_fermi_level_per_eV_per_atom": 0.69, "unenhanced_sommerfeld_coefficient_mJ_per_K2_per_mol_of_atoms": 1.62, "density_g_per_cm3": 3.63, "volume_Å3_per_atom": 36.71, "magnetic_order": "none", "kind_of_order_is_decided_in_this_method": false, "list_of_orders": [{"order": "parallel spins (0.2 μB on Ir)", "energy_meV_per_magnetic_atom": 0}, {"order": "no moments", "energy_meV_per_magnetic_atom": 23}], "formation_energy_with_spin_orbit_eV_per_atom": -0.317, "band_gap_with_spin_orbit_eV": 0.0, "states_at_fermi_level_with_spin_orbit_per_eV_per_atom": 0.69, "dimensions_of_bonding": 3, "is_polar": false, "nearest_neighbours_Å": {"Ca–Ir": 2.81, "Ca–Pt": 2.88, "Sr–Ca": 4.02}, "neighbours": {"Sr": "12 Ca at 4.02 Å [cuboctahedron]", "Ca": "1 Ir at 2.81 Å, 1 Pt at 2.88 Å (Ir–Ca–Pt 180°), 8 Ca (4 at 3.97 and 4 at 4.07 Å) and 4 Sr at 4.02 Å", "Ir": "6 Ca at 2.81 Å [octahedron]", "Pt": "6 Ca at 2.88 Å [octahedron]"}, "lowest_mixture_of_other_formulas": [{"formula": "Ca4Ir", "space_group": "I4_1/amd", "share_of_atoms": 0.5, "formation_energy_eV_per_atom": -0.276, "structure_is_by_analogy": true}, {"formula": "Ca5Pt2", "space_group": "C2/c", "share_of_atoms": 0.28, "formation_energy_eV_per_atom": -0.738, "structure_is_from": "the Materials Project"}, {"formula": "Sr6Pt", "space_group": "Pnma", "share_of_atoms": 0.14, "formation_energy_eV_per_atom": -0.349, "structure_is_from": "Alexandria"}, {"formula": "Sr", "share_of_atoms": 0.08}], "energy_above_that_mixture_meV_per_atom": 52}, "notes_on_the_results": {"notes": ["The magnetic order is undecided, since the runs disagree on how the lowest states rank. One of them has a net moment of 1.5 μB per formula unit, and the values are for another. In the run that had moments, the largest on an atom was 0.16 μB.", "This is the lowest state found from five collinear starts. The list's distances and energies, per Ir or Pt atom, are from rougher runs with fewer k-points, on the structure relaxed from parallel spins.", "The final run of parallel spins lost their moments, which were too firm in the other runs for the k-points to explain that. So it probably went astray, unless those moments are under 0.5 μB, as weak ones can come and go. A state with moments probably lies lower."]}, "run_times": {"relaxation_and_ground_state": ["The learned potential PET-MAD, first guess at the structure, which DFT may not use (10 atoms): 11 s on 4 vCPUs (AMD EPYC).", "Our DFT code, r²SCAN single point, 6 runs (10 atoms): from 8 s (5×5×5 k-mesh, light settings) to 32 s (128 k-points, spin-polarised, light settings) on 4 vCPUs (AMD EPYC), summing to 1.8 min.", "Our DFT code, r²SCAN single point, 3 runs (spin-polarised, light settings): from 14 s (20 atoms, 54 k-points) to 55 s (40 atoms, 32 k-points) on 16 vCPUs (AMD EPYC), summing to 86 s.", "Our DFT code, r²SCAN relaxation, 4 runs (10 atoms): from 11 s (6×6×6 k-mesh, 3 steps) to 19 s (6×6×6 k-mesh, spin-polarised, 3 steps) on 16 vCPUs (AMD EPYC), summing to 65 s.", "Our DFT code, r²SCAN single point with band energies (10 atoms, 5×5×5 k-mesh, bands at 29 k-points): 20 s on 4 vCPUs (AMD EPYC).", "Our DFT code, r²SCAN single point with density of states (10 atoms, 4×4×4 k-mesh, 8×8×8 k-mesh for the density of states): 19 s on 4 vCPUs (AMD EPYC).", "Our DFT code, r²SCAN+SOC single point with density of states (10 atoms, 4×4×4 k-mesh, 8×8×8 k-mesh for the density of states): 17 s on 16 vCPUs (AMD EPYC).", "Together these used 55 vCPU-minutes."]}}